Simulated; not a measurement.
{"formula": "Tl3Sc2PaS6", "space_group": "C2/m", "property": "band gap", "method": {"name": "HSE06, without phonons or spin–orbit coupling", "program": "dft", "known_error": "In our tests HSE06 left no gap in two magnets that are measured to have one of about 1 eV or more."}, "notes": ["The calculation keeps the crystal's symmetry, so it could miss a gap that needs orbitals or charges to order, or atoms to pair.", "The remaining notes are on the crystal's structure and ground state.", "Few compounds of Pa have been made, so a missing competing phase is likelier than usual.", "A partly filled 5f shell has several states in r²SCAN, and a calculation can end in one that is up to 0.1 eV per atom above the lowest, with another gap and another ranking of the magnetic orders.", "r²SCAN puts the filled 5f levels of protactinium too high and the empty ones too low, which can close a gap, and then makes its magnetic order unreliable.", "r²SCAN+rVV10 can give a metal moments that are too large, or that the real one lacks, and can choose the wrong order."], "caution": "The crystal's structure or ground state is in some doubt; see the notes after the results.", "values": {"band_gap_eV": 0.0}, "structure": {"cell": {"a": 6.598, "b": 11.428, "c": 8.215, "beta": 105.7}, "sites": [["Tl", "2a", 0, 0, 0], ["Tl", "4g", 0, 0.3339, 0], ["Sc", "4h", 0, 0.1667, 0.5], ["Pa", "2d", 0, 0.5, 0.5], ["S", "4i", 0.2149, 0, 0.6832], ["S", "8j", 0.2352, 0.3267, 0.6836]], "relaxed_in": "r²SCAN+rVV10", "starting_structure": "a calculated one from the Alexandria database"}, "ground_state": {"method": "r²SCAN+rVV10", "program": "dft", "energy_above_hull_meV_per_atom": 63, "band_gap_eV": 0.0, "band_gap_with_spin_orbit_eV": 0.0, "magnetic_order": "ferromagnetic", "kind_of_order_is_decided_in_this_method": false}, "notes_on_the_results": {"notes": ["Neither spin has a gap at the Fermi level in HSE06.", "The remaining notes are on the crystal's structure and ground state.", "The ground state's moments on protactinium are the spins alone, without the orbital moments that spin–orbit coupling brings. The real moments on protactinium, and their order, may be quite different, or they may vanish.", "The magnetic order is undecided, since the lowest states are too close to rank with confidence.", "Spin–orbit coupling takes the ground state's density of states at the Fermi level from 0.36 to 0.64 per eV per atom. So large a change may come from a sharp peak, and is then unreliable."]}, "run_times": {"this_property": ["HSE06 single point with band energies, 2 runs (12 atoms, 48 k-points, bands at 11 k-points, spin-polarised): 16 to 28 min each on 16 vCPUs (Intel Xeon).", "PBEsol+U single point, 3 runs (12 atoms, 12 k-points, spin-polarised): 11 to 51 s each on 4 vCPUs (Intel Xeon), summing to 74 s.", "PBEsol+U search for the lowest filling of the orbitals (12 atoms, 12 k-points, spin-polarised, light settings): 31 s on 4 vCPUs (Intel Xeon).", "Together these used 12 vCPU-hours."]}}